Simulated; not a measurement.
{"formula": "Ir8Pd", "space_group": "I4/mmm", "property": "relaxed structure and formation energy", "method": {"name": "r²SCAN", "program": "dft", "known_error": "On alloys and other crystals with few anions or none in our tests, it missed measured formation enthalpies by 0.05 eV per atom and volumes by 1.5% on average. Its competing phases and elements may have used any of our builds. Put on one zero, their energies agreed within 0.13 meV per atom in nine of ten, but about one magnetic run in fifty ended in another state."}, "notes": ["A learned potential took the relaxation's first steps, and DFT finished it. No distortion of lower symmetry was looked for, except any that an order of spins or orbitals brings, so the crystal may be unstable against one.", "The values with spin–orbit coupling rest on a further run, with no atom moved. All the others leave it out.", "The hull is built from a list of measured and predicted phases of these elements, in the same method. Most of those were relaxed by a learned potential and then loosely by DFT, which in a few left the potential's cell as it was.", "In our tests the cohesive energies of 22 transition metals missed by 0.4 eV per atom on average, and a compound carries its elements' errors in proportion.", "The states at the Fermi level are averaged over about 0.1 eV.", "A label such as Ir1 counts that element's sites, in the structure's order.", "The formation energy is relative to fcc Ir and fcc Pd (ferromagnetic in r²SCAN, unlike the real metal; the moments lower that metal by about 10 meV per Pd atom).", "Our list of phases has no other structure of this formula, so none was compared."], "structure": {"cell": {"a": 8.172, "c": 3.846}, "sites": [["Pd", "2a", 0, 0, 0], ["Ir", "8h", 0.3297, 0.3297, 0], ["Ir", "8i", 0.3358, 0, 0]], "relaxed_in": "r²SCAN", "before_relaxation": {"source": "a guess, made by putting other elements into a known structure and scaling its cell", "space_group": "I4/mmm", "cell": {"a": 8.25, "c": 3.88}, "sites": [["Pd", "2a", 0, 0, 0], ["Ir", "8h", 0.334, 0.334, 0], ["Ir", "8i", 0.3326, 0, 0]]}}, "values": {"formation_energy_eV_per_atom": 0.051, "energy_above_hull_meV_per_atom": 51, "cohesive_energy_eV_per_atom": 6.74, "band_gap_eV": 0.0, "states_at_fermi_level_per_eV_per_atom": 1.03, "unenhanced_sommerfeld_coefficient_mJ_per_K2_per_mol_of_atoms": 2.42, "density_g_per_cm3": 21.26, "volume_Å3_per_atom": 14.27, "magnetic_order": "none", "formation_energy_with_spin_orbit_eV_per_atom": 0.045, "band_gap_with_spin_orbit_eV": 0.0, "states_at_fermi_level_with_spin_orbit_per_eV_per_atom": 1.04, "dimensions_of_bonding": 3, "is_polar": false, "nearest_neighbours_Å": {"Ir–Ir": 2.66, "Ir–Pd": 2.74}, "neighbours": {"Pd": "12 Ir (4 at 2.74 and 8 at 2.75 Å) [cuboctahedron]", "Ir1": "10 Ir at 2.66 to 2.78 Å and 2 Pd at 2.75 Å [cuboctahedron]", "Ir2": "11 Ir at 2.68 to 2.73 Å and 1 Pd at 2.74 Å [cuboctahedron]"}, "shortest_distances_of_other_pairs_Å": {"Pd–Pd": 3.85}, "lowest_mixture_of_other_formulas": [{"formula": "Ir", "share_of_atoms": 0.889}, {"formula": "Pd", "share_of_atoms": 0.111}], "energy_above_that_mixture_meV_per_atom": 51}, "notes_on_the_results": {"notes": ["No lower state came from starting with parallel or opposed spins."]}, "run_times": {"relaxation_and_ground_state": ["The learned potential PET-MAD, first guess at the structure, which DFT may not use (9 atoms): 12 s on 4 vCPUs (AMD EPYC).", "r²SCAN single point, 14 runs: from 9 s (9 atoms, 320 k-points, light settings) to 35 s (18 atoms, 160 k-points, spin-polarised, light settings) on 4 vCPUs (AMD EPYC), summing to 4.5 min.", "r²SCAN single point, 4 runs (9 atoms, 320 k-points, spin-polarised, light settings): 7 to 13 s each on 16 vCPUs (AMD EPYC), summing to 41 s.", "r²SCAN relaxation (9 atoms, 320 k-points, 5 steps): 13 s on 4 vCPUs (AMD EPYC).", "r²SCAN relaxation (9 atoms, 648 k-points, 5 steps): 10 s on 16 vCPUs (AMD EPYC).", "r²SCAN single point with band energies (9 atoms, 360 k-points, bands at 159 k-points): 26 s on 4 vCPUs (AMD EPYC).", "r²SCAN single point with density of states (9 atoms, 192 k-points, 1,536-point k-mesh for the density of states): 21 s on 4 vCPUs (AMD EPYC).", "r²SCAN+SOC single point with density of states (9 atoms, 192 k-points, 1,536-point k-mesh for the density of states): 22 s on 16 vCPUs (AMD EPYC).", "Together these used 42 vCPU-minutes."]}}